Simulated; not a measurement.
{"material": "amorphous Hf₅₈La₂₈Si₈Ba₆ oxide", "nominal_atomic_percent": {"Ba": 2.14, "Hf": 20.71, "La": 10.0, "O": 64.29, "Si": 2.86}, "how_its_cells_were_made": "The learned potential PET-MAD-S 1.6 cooled 6 melts of about 100 atoms (starting temperature 4200 to 4400 K) at 92 to 97 K/ps, with its pressure corrected to DFT's, to 45% of their starting temperature, and then to 300 K in a few ps. VASP, in r²SCAN+rVV10 without spin, then relaxed each glass's atoms and volume at 0 K. Springs kept the hot anions from pairing. So fast a quench leaves more disorder than a real glass has, and the composition may really crystallise or unmix.", "cell": "Number 1 of 6. One cell's values scatter about the glass's.", "atoms_in_the_cell": {"Ba": 2, "Hf": 21, "La": 10, "O": 65, "Si": 3}, "structure": {"method": "A learned potential's quench, last relaxed in r²SCAN+rVV10 by our DFT code.", "cubic_cell_side_angstrom": 11.215, "positions_angstrom": {"Ba": [[4.23, 6.04, 9.92], [9.12, 3.91, 5.82]], "Hf": [[0.67, 0.78, 3.68], [9.88, 6.9, 2.63], [4.42, 7.59, 1.95], [9.95, 7.78, 5.81], [0.11, 5.46, 8.44], [9.0, 8.55, 9.08], [1.36, 2.61, 7.23], [3.41, 2.72, 4.63], [10.1, 2.7, 9.51], [1.43, 8.91, 3.12], [2.83, 10.86, 6.03], [3.18, 3.89, 1.83], [7.19, 0.66, 10.34], [5.25, 9.65, 8.9], [7.16, 8.44, 3.8], [0.79, 7.17, 11.11], [2.11, 2.16, 10.45], [4.16, 8.06, 5.23], [6.01, 11.06, 5.46], [2.98, 9.63, 11.13], [7.05, 8.94, 0.58]], "La": [[10.61, 10.86, 0.34], [10.6, 3.78, 1.95], [8.37, 0.94, 3.11], [4.51, 0.3, 2.26], [5.12, 2.14, 7.84], [8.24, 5.37, 10.96], [6.46, 4.63, 3.08], [1.09, 9.0, 8.19], [1.55, 5.68, 5.1], [9.34, 0.29, 6.96]], "O": [[5.92, 7.66, 8.38], [4.25, 1.19, 5.69], [10.12, 0.89, 4.78], [1.03, 9.19, 10.67], [8.56, 7.08, 4.48], [4.61, 2.98, 2.87], [10.65, 5.89, 0.73], [1.67, 1.6, 5.43], [4.08, 3.07, 11.18], [0.82, 3.61, 9.16], [10.13, 10.07, 9.34], [6.15, 0.83, 3.76], [5.48, 0.4, 9.35], [8.45, 8.44, 2.22], [2.84, 2.13, 8.58], [2.81, 7.49, 0.46], [5.55, 7.1, 3.66], [0.65, 10.53, 2.25], [8.45, 5.58, 2.03], [10.13, 9.33, 6.92], [4.42, 9.96, 4.54], [2.74, 0.41, 0.04], [10.6, 1.49, 2.21], [8.11, 10.85, 0.68], [4.95, 4.47, 7.97], [1.51, 10.32, 4.58], [6.31, 4.26, 0.73], [7.31, 9.8, 9.53], [7.07, 1.07, 6.64], [4.06, 5.6, 1.83], [6.22, 8.3, 5.87], [2.7, 8.76, 6.37], [6.49, 2.74, 9.84], [8.72, 1.24, 9.27], [2.88, 7.5, 3.74], [5.2, 3.91, 5.3], [4.78, 10.41, 7.11], [5.11, 9.69, 11.1], [0.33, 4.37, 6.69], [7.74, 10.12, 4.76], [1.59, 11.12, 7.51], [3.38, 9.02, 9.24], [0.12, 6.86, 6.85], [3.21, 9.43, 1.98], [8.42, 7.78, 10.8], [8.34, 7.47, 7.34], [10.72, 5.4, 3.78], [5.98, 9.29, 2.33], [2.75, 3.77, 6.23], [4.0, 6.23, 6.14], [1.57, 3.5, 0.69], [0.25, 7.96, 1.76], [8.27, 3.17, 3.53], [10.55, 2.12, 7.49], [6.17, 1.53, 0.8], [11.13, 8.03, 4.25], [6.58, 5.76, 6.46], [2.56, 1.46, 3.06], [0.25, 1.42, 10.37], [9.53, 4.62, 8.84], [5.91, 7.22, 0.62], [1.67, 6.23, 9.5], [10.6, 7.28, 9.42], [2.15, 4.08, 3.54], [9.32, 3.29, 0.05]], "Si": [[5.05, 5.03, 6.47], [5.73, 2.93, 0.05], [6.75, 7.28, 7.04]]}}, "density": {"method": "The volume that VASP's r²SCAN+rVV10 gave after the learned potential's quench.", "known_error": "It was 4% from the measured density (root mean square) in 45 oxide glasses and dense films.", "g_per_cm3": 7.7}, "thermal_conductivity": {"method": "Calculated by the harmonic theory of Allen and Feldman, in r²SCAN+rVV10 without spin, by our plane-wave PAW DFT code. That relaxed the cell's atoms again at its volume, to 0.003 eV/Å, and found its force constants by perturbation theory, at 500 eV and Γ. They were interpolated to 4×4×4 wavevectors, with the long-ranged forces of the Born charges. A mode's diffusivity sums its couplings to the others by the heat flux, and we gave that sum's delta function a Gaussian's standard deviation of 1 meV, which is four spacings of the lower half of the modes. The modes have Bose–Einstein statistics, and the structure is frozen at every temperature. Anharmonicity, the long free paths of sound waves, any electrons' heat and a film's interfaces are left out.", "known_error": "It usually reads low, and it failed its check on films. For about 55 bulk oxide glasses at room temperature, it gave a median 0.8 of the measured value, and 0.65 to 1.1 for eight in ten. About a quarter of those were measured as diffusivities, which we multiplied by our own heat capacities. For 19 oxide and nitride films the median was 0.8 too, but that range was 0.5 to 1.6, and it predicted the changes between one laboratory's films no better than assuming none. In–Zn and In–Ga–Zn oxides read 0.45 to 0.75, and no oxide of Hf or Zr could be checked. Other temperatures are nearly unchecked, and the cold values can be much lower still, as Si₃N₄'s was at 100 K.", "at_300_k_w_per_m_k": 0.703, "along_x_y_and_z_at_300_k_w_per_m_k": [0.689, 0.693, 0.726], "by_temperature_w_per_m_k": {"100 K": 0.38, "150 K": 0.504, "200 K": 0.594, "250 K": 0.658, "300 K": 0.703, "400 K": 0.758, "500 K": 0.788, "600 K": 0.805}}, "dielectric_response": {"method": "Perturbation theory in r²SCAN+rVV10 by our DFT code, on a shifted 2×2×2 mesh, with the ions' part from the harmonic modes at Γ. One soft mode can dominate that part in a cell.", "known_error": "These weren't themselves checked against measurements. In 356 oxide cells both constants were a median 2% above those of a method in VASP, whose static constant erred by about 25% against measured oxides. That one was 1.6 to 1.8 times too high for five of nine films with much La or Zr, and only 0.4 to 0.6 of the four highest measured constants, those of Nb₂O₅, SrTa₂O₆, LaLuO₃ and a bismuth borate.", "electronic_dielectric_constant": 4.03, "static_dielectric_constant": 19.1, "mean_born_charges_e": {"Ba": 2.81, "Hf": 4.74, "La": 4.22, "O": -2.42, "Si": 3.41}}, "run_times": ["r²SCAN+rVV10 relaxation, perturbation theory with a field and Allen–Feldman sums in our DFT code (101 atoms): 894 s on 16 vCPUs (AMD EPYC)."]}